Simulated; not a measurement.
{"formula": "Nb3Cr3C", "space_group": "Fd-3m", "property": "surface energy and work function", "of": {"face": "(1 0 0)", "terminations": ["Cr2C2, with 2 Cr at 0.54 Å beneath it as cut", "2 Cr, with Nb at 0.24 Å beneath it as cut"]}, "method": {"name": "r²SCAN on a slab", "program": "dft", "known_error": "In our r²SCAN tests, work functions were 0.2 eV too low on average and up to 0.7 (37 faces of 16 crystals), and five elements' mean surface energies within 21% of measurement; compounds' are untested."}, "notes": ["The slab has no spin, so any moment that Cr would take up at the face is left out.", "The surface stress is rough: in our test on one face of a metal, it went from 0.8 to 1.9 N/m with the mesh and the thickness.", "The cut breaks 27.2 Nb–Cr (2.80 to 2.93 Å), 18.2 Nb–Nb (3.02 to 3.13 Å), 9.1 Cr–Cr (2.46 Å) and 9.1 Nb–C (2.18 Å) bonds per nm², for the two new faces together.", "The slab's two sides differ, so its energy and stress are their means, and any pair of numbers is in the order of the terminations.", "The slab is bare and stoichiometric. A learned potential (PET-OMat) chose its cut and starting positions, from which r²SCAN relaxed it, with its middle held. A reconstruction may have been missed, and no other thickness was tried.", "The remaining notes are on the crystal's structure and ground state.", "r²SCAN puts the magnetic metals Cr, Fe and Co too low in energy beside many of their compounds, so one that has been made can seem unstable, most of all where that element is among its competing phases."], "structure": {"origin_choice": 2, "cell": {"a": 11.498}, "sites": [["Nb", "48f", 0.4326, 0.125, 0.125], ["Cr", "16c", 0, 0, 0], ["Cr", "32e", 0.2034, 0.2034, 0.2034], ["C", "16d", 0.5, 0.5, 0.5]], "relaxed_in": "r²SCAN", "starting_structure": "a calculated one from the Materials Project", "slab": {"atoms": 56, "thickness_A": 11.5, "surface_cell": {"a": 8.13, "b": 8.13, "gamma": 90.0}}}, "values": {"mean_surface_energy_J_per_m2": 3.4, "work_function_eV": [4.59, 4.18], "mean_tensile_surface_stress_averaged_over_directions_N_per_m": 0.3, "outer_atoms_move_out_from_slab_middle_A": [{"Cr": -0.38, "C": -0.17}, {"Cr": -0.33}]}, "ground_state": {"method": "r²SCAN", "program": "dft", "energy_above_hull_meV_per_atom": 139, "magnetic_order": "none"}, "notes_on_the_results": {"notes": ["Another cut of this face gives 3.38 J/m², as the mean of its two sides.", "Another cut of this face gives 3.42 J/m²."]}, "run_times": {"this_property": ["The learned potential PET-OMat, first guess at the structure, which DFT may not use (28 atoms): 7 s on 4 vCPUs (AMD EPYC).", "The learned potential PET-OMat, screening and relaxations of candidate slabs, 4 runs: from 71 s to 3.6 min (both of those: at most 112 atoms, 1 face) on 16 vCPUs, summing to 9.5 min.", "r²SCAN relaxation in a fixed cell (56 atoms, 25 k-points, cell with vacuum, 8 steps): 4.2 min on 4 vCPUs (AMD EPYC 9R45).", "r²SCAN relaxation in a fixed cell (84 atoms, 20 k-points, cell with vacuum, 10 steps): 3.6 min on 16 vCPUs (AMD EPYC).", "r²SCAN single point, 2 runs (cell with vacuum): 51 s (56 atoms, 49 k-points) and 91 s (84 atoms, 35 k-points) on 16 vCPUs (AMD EPYC).", "r²SCAN single point, 2 runs (28 atoms): 2.5 min (490 k-points) and 5.0 min (560 k-points) on 4 vCPUs.", "r²SCAN relaxation in a fixed cell, 4 runs (cell with vacuum): from 1.7 min (56 atoms, 25 k-points, 7 steps) to 7.6 min (84 atoms, 20 k-points, 11 steps) on 16 vCPUs (AMD EPYC), summing to 13 min.", "r²SCAN single point, 5 runs: from 75 s (56 atoms, 49 k-points, cell with vacuum) to 2.9 min (84 atoms, 35 k-points, cell with vacuum) on 16 vCPUs (AMD EPYC), summing to 8.6 min.", "Together these used 11 vCPU-hours.", "These runs were for 6 cuts of its faces together."]}}